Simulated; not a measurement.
{"formula": "Al2SiO4(OH)2", "space_group": "Pnma", "property": "the elastic constants, and the bulk, shear and Young's moduli, in a hybrid", "method": {"name": "small strains in a hybrid, starting from the crystal as relaxed in PBE0", "program": "dft", "run_in": "PBE0", "in_general": "The crystal is strained slightly along each independent direction, in the hybrid that relaxed it and its own magnetic order. Each cell's atoms are relaxed on a coarse k-mesh, and r²SCAN's change of stress on a fine one corrects for that, except in a magnetic or correlated insulator, or where a strain nearly closes r²SCAN's gap. The moduli are Hill's means at 0 K. The DFT code relaxes the crystal and each strained cell's atoms, and gives the stresses. Our own scripts combine them and fit the constants.", "caveats": ["The real crystal has each H in one of two places at random. This is an ordered model of it."]}, "structure": {"cell": {"a": 8.951, "b": 8.534, "c": 4.669}, "sites": [["Al", "8d", 0.1301, 0.0808, 0.0955], ["H", "8d", 0.2213, 0.1342, 0.5528], ["Si", "4c", 0.4391, 0.25, 0.8973], ["O", "4c", 0.0303, 0.25, 0.2974], ["O", "4c", 0.2546, 0.25, 0.9322], ["O", "8d", 0.008, 0.5955, 0.2111], ["O", "8d", 0.2487, 0.5618, 0.9071]], "relaxed_in": "PBE0", "starting_structure": "a calculated one from the Open Quantum Materials Database"}, "values": {"bulk_modulus_in_GPa": null, "shear_modulus_in_GPa": null, "Young's_modulus_in_GPa": null}, "notes_on_the_results": {"notes": ["There are no elastic constants in PBE0. The strained cells are first relaxed in r²SCAN, from PBE0's structure. There a strain of about 1% moves atoms by up to 0.58 Å, too far for the stresses to be taken as linear in it. So in that functional, and at that lattice, the crystal is very soft along that motion, or unstable. Atoms of the site H move furthest, one of them roughly along [110], under the strain ε₃ = +1%, ε₆ = −1.5% (x along a and y in the plane of a and b)."]}, "run_times": {"this_calculation": ["r²SCAN relaxation in a fixed cell for the elastic constants, 7 runs (44 atoms, 54 k-points): from 10 s (5 steps) to 35 s (14 steps) on 16 vCPUs (AMD EPYC), summing to 2.4 min."]}}